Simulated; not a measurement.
{"formula": "Ca3Cu4Sn4", "space_group": "Immm", "property": "Bader charges", "method": {"name": "r²SCAN, with Bader's analysis of the density", "program": "our DFT code", "known_error": "In our tests on over 100 crystals, our DFT code's and VASP's mean charges of an element differed by 0.01 e in the median, and by about 0.3 e at most, in perchlorates, where our DFT code's match a calculation with all the electrons."}, "notes": ["Sites are numbered by element in the order of the structure's list, and are given only where an element's atoms differ by 0.05 e or more.", "A Bader charge is not an oxidation state: in a salt it's usually smaller, and in an alloy it also counts how the atoms share the space.", "Our own script averages the atoms' charges, and gives any maximum of the density on a bond between two like atoms of a non-metal or metalloid to those atoms.", "Electrons between the atoms, as in an electride, count as an atom's unless the density has a maximum there.", "The values leave out spin–orbit coupling."], "structure": {"cell": {"a": 4.543, "b": 7.078, "c": 14.647}, "sites": [["Ca", "2a", 0, 0, 0], ["Ca", "4j", 0.5, 0, 0.3714], ["Cu", "8l", 0, 0.3204, 0.3289], ["Sn", "4h", 0, 0.1988, 0.5], ["Sn", "4i", 0, 0, 0.2221]], "relaxed_in": "r²SCAN", "starting_structure": "a calculated one from the Alexandria database"}, "values": {"mean_charges_e": {"Ca": 1.37, "Cu": -0.34, "Sn": -0.69}, "charges_of_unlike_sites_e": {"Sn1": -0.95, "Sn2": -0.43}, "mean_basin_volumes_Å3": {"Ca": 14.2, "Cu": 18.0, "Sn": 30.3}}, "ground_state": {"method": "r²SCAN", "program": "our DFT code", "energy_above_hull_meV_per_atom": 39, "magnetic_order": "none"}, "run_times": {"this_property": ["Our DFT code, r²SCAN single point with Bader charges (11 atoms, 432 k-points): 15 s on 16 vCPUs (AMD EPYC)."]}}